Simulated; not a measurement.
{"formula": "InGa2N3", "space_group": "Cmc2_1", "property": "point defect", "of": {"defect": "N vacancy", "site": ["N", "4a", 0, 0.1926, 0.5935]}, "method": {"name": "DD-RSH-CAM supercell at one k-point, with the atoms held where r²SCAN left them after a search in PBEsol, and corrected for its size", "program": "VASP 6.6.1, with our DFT code for the band gap and the permittivities, and pydefect 0.10.1 for the correction", "known_error": "Seven anion vacancies' levels were 0.2 eV from measured ones on average."}, "notes": ["VASP then ran DD-RSH-CAM on four of the defect's structures and on the perfect cell, with the atoms held. Those are the states that were stable in r²SCAN or might become so, and the hybrid hasn't tested any other charge. The valence-band top is the perfect cell's highest level, moved by r²SCAN's step from its k-point to the true top, and the gap of 2.4 eV is DD-RSH-CAM's by our DFT code. DD-RSH-CAM's share of exact exchange falls from 100% at short range to 16% at long range, which is the inverse of the crystal's electronic permittivity, and is half way between at 0.3 Å.", "A shallow level's depth isn't the hybrid's own, since the model takes its mass and permittivity from the study in r²SCAN.", "The remaining notes are on the crystal's structure and ground state.", "The gap in r²SCAN is typically 20 to 30% too narrow, by our tests."], "caution": "Some of these results are doubtful; see the notes after them.", "values": {"host_band_gap_eV": 2.42, "stable_charges": [3, 1, 0], "further_charges_may_be_stable": true, "transition_levels": [{"charges": "+3/+1", "above_valence_band_eV": 0.57, "below_conduction_band_eV": 1.86}, {"charges": "+1/0", "above_valence_band_eV": 2.41, "below_conduction_band_eV": 0.02, "kind": "shallow donor"}]}, "structure": {"cell": {"a": 9.919, "b": 5.72, "c": 5.335}, "sites": [["In", "4a", 0, 0.1751, 0], ["Ga", "8b", 0.1705, 0.3366, 0.4968], ["N", "4a", 0, 0.1926, 0.5935], ["N", "8b", 0.1804, 0.3467, 0.1304]], "relaxed_in": "r²SCAN", "starting_structure": "a calculated one from the Materials Project"}, "ground_state": {"method": "r²SCAN", "program": "our DFT code", "energy_above_hull_meV_per_atom": 12, "magnetic_order": "none"}, "notes_on_the_results": {"notes": ["Charges from +3 to −1 were calculated, in a supercell of 72 atoms whose images lie 9.9 Å apart. There, at one mean-value k-point, away from Γ, VASP relaxed 14 defect structures with PBEsol, and then, with r²SCAN, the best at each charge that the defect held. A relaxation stops, often at its first step in the second functional, once it is predicted to gain under 4 meV more in the first or 8 meV in the second, and that gain is counted. One that runs out of steps may have up to 50 meV left. The size correction (after Kumagai and Oba) uses a static permittivity of 10.6 to 12.0 by axis. Of two sites it is on the one that is lowest at a charge of +3, by 0.21 eV in PBEsol. Its other charges were started only there, and on another site its levels may differ.", "As the Fermi level rises through the gap, the defect's charge goes from +3 to +1, then 0. (+3/+1) lies 0.57 eV above the valence-band top and 1.86 eV below the conduction-band bottom. It takes more than one electron at once, but there the charge +2 lies 0.01 eV higher, so near that a negative U isn't shown. (+1/0) is shallow: no deeper state of its electron was found, and a hydrogen-like model with a calculated band mass of 0.15 free-electron masses binds it by roughly 0.016 eV. No negative state was found to be stable in the gap.", "Counting from the valence-band top, the study from r²SCAN's energies, in HSE06's gap of 2.2 eV, has (+3/+2) at 0.24 eV; (+2/+1) at 0.27 eV; (+1/0) shallow, about 0.016 eV from the conduction-band bottom by a hydrogen-like model. That puts (+3/+2) 1.92 eV and (+2/+1) 1.89 eV below HSE06's conduction-band bottom.", "At a charge of +3, its 2 nearest Ga (at first 1.95 Å away) move about 0.4 Å outwards, and its 2 nearest In (at first 2.17 Å away) move about 0.35 Å outwards. At a charge of +1, its 2 nearest Ga (at first 1.95 Å away) move about 0.15 Å outwards, and its 2 nearest In (at first 2.17 Å away) move about 0.1 Å inwards.", "No search was made for a distortion that traps its electron on the host's atoms, and one so light is taken to stay free."]}, "run_times": {"this_property": ["Our DFT code, r²SCAN DFPT permittivity and Born charges with their ground state (12 atoms, 144 k-points, 576-point k-mesh for the density and further k-points of its own for the field's response): 9.1 min on 4 vCPUs (Intel Xeon Platinum 8488C).", "Our DFT code, RPA@r²SCAN dielectric matrix at one q-point with its ground state (12 atoms, 4 k-points, 631 empty bands, 150 eV screening cutoff): 9 s on 16 vCPUs (AMD EPYC).", "Our DFT code, DD-RSH-CAM single point (12 atoms, 90 k-points): 48 s on 16 vCPUs (AMD EPYC).", "Our DFT code, r²SCAN single point (12 atoms, 72 k-points): 5 s on 4 vCPUs (Intel Xeon 6975P-C).", "Our DFT code, HSE06 single point (12 atoms, 90 k-points): 46 s on 16 vCPUs (AMD EPYC).", "Our DFT code, r²SCAN single point with band energies (12 atoms, 150 k-points, bands at 4 k-points): 10 s on 4 vCPUs (AMD EPYC 9R45).", "Our DFT code, r²SCAN DFPT Γ-point phonons, permittivity and Born charges with their ground state (12 atoms, 144 k-points, 576-point k-mesh for the density and further k-points of its own for the field's response): 6.2 min on 4 vCPUs (AMD EPYC).", "pydefect, finite-size charge corrections, 18 runs: 2 to 4 s each on 4 vCPUs (AMD EPYC), summing to 51 s.", "Its runs, timed or not, include those on the perfect crystal, and the semilocal search for the defect's structures."]}}